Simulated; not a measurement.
{"formula": "Ba2GeSe", "space_group": "Cmcm", "property": "plasma frequency and Fermi velocity", "method": {"name": "r²SCAN+rVV10", "program": "The DFT code and BoltzTraP2 26.3.1", "known_error": "In our tests on 28 metals, its plasma frequencies missed the measured ones by 13% in the median and were mostly too high, most of all in the magnets Fe and FeSn, at 1.7 and 2.6 times the measured."}, "notes": ["BoltzTraP2 interpolated the bands from 900 irreducible k-points. The sums over the Fermi surface are at 300 K, without spin–orbit coupling. The plasma frequency is Drude's, unscreened. All electrons are taken to have one mean free path λ, which isn't calculated. Correlations that make electrons heavier are left out."], "values": {"plasma_frequency_eV": 1.6, "rms_fermi_velocity_1e5_m_per_s": 3.93, "resistivity_times_mean_free_path_1e-16_ohm_m2": 92.0, "lowest_plasma_frequency_eV": 0.5, "highest_plasma_frequency_eV": 2.24, "resistivity_times_mean_free_path_along_best_axis_1e-16_ohm_m2": 51.9, "resistivity_times_mean_free_path_along_worst_axis_1e-16_ohm_m2": 741}, "structure": {"cell": {"a": 4.896, "b": 25.696, "c": 4.441}, "sites": [["Ba", "4c", 0, 0.0627, 0.25], ["Ba", "4c", 0, 0.3156, 0.25], ["Ge", "4c", 0, 0.4698, 0.25], ["Se", "4c", 0, 0.1892, 0.25]], "relaxed_in": "r²SCAN+rVV10", "starting_structure": "a calculated one from the Alexandria database"}, "ground_state": {"method": "r²SCAN+rVV10", "program": "dft", "energy_above_hull_meV_per_atom": 39, "magnetic_order": "none"}, "notes_on_the_results": {"notes": ["The plasma frequency is 2.24 eV along c, 1.55 along a and 0.50 along b, with a root mean square of 1.60. On their own k-mesh, these sums have 0.22 states per eV and atom at the Fermi level.", "The resistivity times λ is 51.9 × 10⁻¹⁶ Ω m² along c, 83.4 along a and 741 along b, with a harmonic mean of 92.0."]}, "run_times": {"this_property": ["r²SCAN+rVV10 single point with band energies, 7 runs (8 atoms, 168 k-points): from 9 s (bands at 65 k-points) to 29 s (bands at 900 k-points) on 16 vCPUs (AMD EPYC), summing to 2.1 min.", "BoltzTraP2, band interpolation and Boltzmann transport, 4 runs (8 atoms, 3 bands): from 2 s (144 irreducible k-points) to 6 s (900 irreducible k-points) on 4 vCPUs (AMD EPYC), summing to 16 s.", "Together these used 34 vCPU-minutes."]}}